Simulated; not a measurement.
{"title": "Be dissolved in TiC", "series": ["Be in conducting carbides, between the sites", "Be in conducting carbides, on a metal's site", "Be in conducting carbides, on a non-metal's site", "Guests in TiC, between the sites", "Guests in TiC, on the C site", "Guests in TiC, on the Ti site"], "method": "Plane-wave PAW DFT in our DFT code, in a neutral periodic cell of the ideal crystal, of fixed size, at 0 K, with no zero-point energy or spin–orbit coupling. The learned potential PET-OMat-S 1.0 proposed starting structures, and gives none of the values. r²SCAN relaxed them with quicker settings: a 2×2×2 k-mesh, a smearing of 0.2 eV, coarser grids, larger cores for a host's late metals, and plane waves that fade out around 390 eV. r²SCAN's energies are single points at those structures, on a 6×6×6 mesh (interpolated from a coarser one) with that cutoff at 390 eV and a search for lower electronic and magnetic states, and are extrapolated from a smearing of 0.1 eV to none. PBEsol, RPBE and optB86b-vdW gave single points on the coarse mesh, with spin only where r²SCAN has moments and with those structures stretched to each one's own lattice, and take r²SCAN's correction for the mesh.", "definitions": "A solution energy is that of putting one guest atom in the crystal, and is positive where that costs energy. The guest comes from hexagonal close-packed Be. A removed host atom goes to a reservoir at either of two limits. Each is where the host meets that pure element (hexagonal close-packed Ti; diamond) or, if that comes first, where the other element's vacancies cost nothing. Each method has its own limits, which are named as in r²SCAN. These are outer bounds, which ignore antisites, the host's other compounds and any that the guest would form. A relaxation volume is by how much the defect would swell a free crystal, from the cell's pressure. The strain energy is roughly what that swelling would take off the solution energy, and hasn't been taken off. A route's highest saddle includes the making of any vacancy, and so is its activation energy in equilibrium, along its easiest direction. Routes and sites that aren't listed aren't compared, and may be lower.", "known_errors": "These solution energies haven't been checked against measurements. Interstitials' barriers in compounds haven't been checked against measurements. In compounds, activation energies were on average 51% off the measured ones, and 9 of 10 were too high. That misses our mark for the values. In tests, a final mesh 1.6 times as dense moved 9 solution energies by 0.03 eV on average (0.9% of their size, and 0.06 eV at most). Cells of twice the size moved 15 solution energies by 0.05 eV on average (1.4% of their size, and 0.19 eV at most). VASP in our DFT code's place moved 9 solution energies by 0.01 eV on average (0.3% of their size, and 0.03 eV at most).", "doubts": ["Some of these results are doubtful; see the notes after them."], "host": {"name": "TiC", "structure": "rock salt", "space_group": "Fm-3m (225)", "r²SCAN lattice constants, Å": [4.328, 4.328, 4.328], "r²SCAN bulk modulus, GPa": 263, "supercell": "128 sites, at least 12.24 Å from their images", "formation energy, eV per atom": {"r²SCAN": -1.04, "PBEsol": -0.93, "RPBE": -0.88, "optB86b-vdW": -0.97}, "r²SCAN mean Bader charges, e": {"Ti": 1.79, "C": -1.79}, "r²SCAN chemical potentials, in eV from the pure elements'": {"Ti-rich (where C vacancies cost nothing)": {"Ti": -1.29, "C": -0.8}, "C-rich": {"Ti": -2.09, "C": 0.0}}}, "sites": {"on the Ti site": {"solution energy, eV": {"against pure Ti": {"r²SCAN": 5.33, "PBEsol": 5.06, "RPBE": 4.63, "optB86b-vdW": 5.21}, "Ti-rich (where C vacancies cost nothing)": {"r²SCAN": 4.04, "PBEsol": 3.88, "RPBE": 3.37, "optB86b-vdW": 4.14}, "C-rich": {"r²SCAN": 3.24, "PBEsol": 3.21, "RPBE": 2.87, "optB86b-vdW": 3.27}}, "agreement": "r²SCAN, PBEsol, RPBE and optB86b-vdW put its value against pure Ti from 4.63 to 5.33 eV, a spread of 13% of r²SCAN's value.", "in r²SCAN": {"guest's nearest atoms' distances, Å": {"C": [1.86, 1.88, 1.88, 1.92, 2.4, 2.4]}, "guest's Bader charge, e": 1.68, "guest's Bader volume, Å³": 1.7, "guest's moment, μB": 0.0, "relaxation volume, Å³": 2.2, "those distances in the perfect crystal, Å": {"C": [2.16, 2.16, 2.16, 2.16, 2.16, 2.16]}, "guest's distance from the site, Å": 0.65, "largest move of a host atom, Å": 1.96, "strain energy of the fixed cell, eV": 0.0, "atoms around the guest (x y z from it, Å)": "C -1.79 -0.35 -0.35; C 0.40 1.81 -0.35; C 0.40 -0.35 1.81; C 0.97 -1.17 -1.17; C 0.46 -0.47 -2.31; C 0.45 -2.31 -0.47; Ti -1.78 1.80 -0.36; Ti -1.78 -0.36 1.80; Ti 0.41 1.80 1.80; C -1.77 1.80 1.80; Ti 0.41 1.83 -2.48; Ti 0.41 -2.48 1.83; Ti -1.81 -0.37 -2.51; Ti -1.81 -2.51 -0.37; Ti 2.55 1.93 -0.35; Ti 2.55 -0.35 1.93"}}, "on the C site": {"solution energy, eV": {"against pure C": {"r²SCAN": 3.07, "PBEsol": 2.71, "RPBE": 2.63, "optB86b-vdW": 2.81}, "Ti-rich (where C vacancies cost nothing)": {"r²SCAN": 2.27, "PBEsol": 2.04, "RPBE": 2.12, "optB86b-vdW": 1.95}, "C-rich": {"r²SCAN": 3.07, "PBEsol": 2.71, "RPBE": 2.63, "optB86b-vdW": 2.81}}, "agreement": "r²SCAN, PBEsol, RPBE and optB86b-vdW put its value against pure C from 2.63 to 3.07 eV, a spread of 14% of r²SCAN's value.", "in r²SCAN": {"guest's nearest atoms' distances, Å": {"Ti": [2.31, 2.31, 2.31, 2.31, 2.31, 2.31]}, "guest's Bader charge, e": -0.39, "guest's Bader volume, Å³": 10.7, "guest's moment, μB": 0.0, "relaxation volume, Å³": 5.5, "those distances in the perfect crystal, Å": {"Ti": [2.16, 2.16, 2.16, 2.16, 2.16, 2.16]}, "guest's distance from the site, Å": 0.0, "largest move of a host atom, Å": 0.14, "strain energy of the fixed cell, eV": 0.02, "atoms around the guest (x y z from it, Å)": "Ti -2.31 0.00 0.00; Ti 0.00 0.00 -2.31; Ti 0.00 -2.31 0.00; Ti 0.00 0.00 2.31; Ti 0.00 2.31 0.00; Ti 2.31 0.00 0.00; C -2.16 -2.16 0.00; C -2.16 0.00 -2.16; C 0.00 -2.16 -2.16; C 2.16 0.00 2.16; C 0.00 2.16 2.16; C 2.16 2.16 0.00; C -2.17 0.00 2.17; C 0.00 2.17 -2.17; C 2.17 -2.17 0.00; C 0.00 -2.17 2.17; C -2.17 2.17 0.00; C 2.17 0.00 -2.17"}}, "added, as an interstitial": {"solution energy, eV": {"r²SCAN": 2.37, "PBEsol": 2.35, "RPBE": 2.26, "optB86b-vdW": 2.34}, "agreement": "r²SCAN, PBEsol, RPBE and optB86b-vdW put it from 2.26 to 2.37 eV, a spread of 5% of r²SCAN's value.", "in r²SCAN": {"form": "The guest lies off the sites, 1.86 Å from the nearest.", "guest's nearest atoms' distances, Å": {"C": [1.81, 1.81, 1.81, 1.82], "Ti": [2.09, 2.1, 2.1, 2.1]}, "guest's Bader charge, e": 1.57, "guest's Bader volume, Å³": 1.4, "guest's moment, μB": 0.0, "relaxation volume, Å³": 8.1, "atoms around the guest (x y z from it, Å)": "C -1.05 1.04 1.04; C 1.04 -1.05 1.04; C 1.04 1.04 -1.05; C -1.05 -1.05 -1.05; Ti 1.21 1.21 1.21; Ti -1.22 -1.22 1.20; Ti 1.20 -1.22 -1.22; Ti -1.22 1.20 -1.22", "strain energy of the fixed cell, eV": 0.04}}}, "compared": {"Ti-rich (where C vacancies cost nothing)": {"lowest of these sites": {"r²SCAN": "C site", "PBEsol": "C site", "RPBE": "C site", "optB86b-vdW": "C site"}, "each route's highest saddle over the guest on its lowest site, or in a pair with a vacancy where that lies lower, eV": {"as an interstitial": {"r²SCAN": 2.52, "PBEsol": 2.54, "RPBE": 2.39, "optB86b-vdW": 2.46}, "by Ti vacancies": {"r²SCAN": 10.75, "PBEsol": 10.22, "RPBE": 9.0, "optB86b-vdW": 10.78}, "by C vacancies": {"r²SCAN": 2.32, "PBEsol": 2.14, "RPBE": 2.03, "optB86b-vdW": 2.07}}, "such a pair's depth under the lowest site, with its vacancy paid for and with no clusters, eV": {"on C sites": {"r²SCAN": 0.35, "PBEsol": 0.13, "RPBE": 0.31, "optB86b-vdW": 0.07}}, "lowest of these routes": {"r²SCAN": "by C vacancies", "PBEsol": "by C vacancies", "RPBE": "by C vacancies", "optB86b-vdW": "by C vacancies"}}, "C-rich": {"lowest of these sites": {"r²SCAN": "interstitial", "PBEsol": "interstitial", "RPBE": "interstitial", "optB86b-vdW": "interstitial"}, "each route's highest saddle over the guest on its lowest site, eV": {"as an interstitial": {"r²SCAN": 2.07, "PBEsol": 2.09, "RPBE": 1.94, "optB86b-vdW": 2.0}, "by Ti vacancies": {"r²SCAN": 8.7, "PBEsol": 8.44, "RPBE": 7.55, "optB86b-vdW": 8.59}, "by C vacancies": {"r²SCAN": 3.48, "PBEsol": 3.04, "RPBE": 2.58, "optB86b-vdW": 3.33}}, "lowest of these routes": {"r²SCAN": "as an interstitial", "PBEsol": "as an interstitial", "RPBE": "as an interstitial", "optB86b-vdW": "as an interstitial"}}}, "notes_on_the_results": {"doubts": ["The route by Ti vacancies has doubts, which its own record lists.", "The route by C vacancies has doubts, which its own record lists."]}, "run_times": ["r²SCAN relaxation of the perfect supercell, in our DFT code (128 atoms): 61 s on 16 vCPUs (AMD EPYC).", "r²SCAN single points at the full cutoff, on the fine mesh with a search for lower electronic states, and on the coarse mesh, in our DFT code (128 atoms): 355 s on 32 vCPUs (AMD EPYC).", "single points in PBEsol, RPBE, optB86b-vdW, in our DFT code (128 atoms): 114 s on 8 vCPUs (AMD EPYC).", "relaxations of a reference crystal or molecule in each functional, in our DFT code, 8 runs (2 to 8 atoms): 4 to 12 s each on 8 vCPUs (AMD EPYC).", "a search for single sites' forms with the learned potential PET-OMat-S 1.0, which only proposes structures, 2 runs (128 atoms): 64 to 150 s each on 4 vCPUs (AMD EPYC).", "r²SCAN relaxations of one site, in our DFT code, 2 runs (128 atoms): 101 to 261 s each on 8 vCPUs (AMD EPYC 9755, Intel Xeon 6975P-C).", "r²SCAN single points at the full cutoff, on the fine mesh with a search for lower electronic states, and on the coarse mesh, in our DFT code, 4 runs (128 to 129 atoms): 30 to 38 s each on one H100.", "single points in PBEsol, RPBE, optB86b-vdW, in our DFT code, 3 runs (128 to 129 atoms): 13 to 16 s each on one H100.", "a search for forms and paths with the learned potential PET-OMat-S 1.0, which only proposes structures (129 atoms): 474 s on 8 vCPUs (Intel Xeon).", "a stretch of the search for the lowest path, which is many r²SCAN relaxations and elastic bands, in our DFT code (129 atoms): 51 s on one H100."]}